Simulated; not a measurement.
{"title": "Selective deposition: MoCl₅ [molybdenum pentachloride] on a layer of the inhibitor BuCCH [1-hexyne] on bare Mo(110)", "layer": {"each_molecule_binds_by": "BuCCH → C₆H₉* + ½ H₂", "molecules_in_the_full_cell": 9, "molecules_per_nm2": 5.9, "note": "The layer is taken as given here, whether or not it would form and last at a process's temperature."}, "notation": "A star marks what is bound to the surface, and an inhibitor's group is written as its formula in square brackets.", "series": [{"series": "Selective deposition: MoCl₅ [molybdenum pentachloride] on a layer of BuCCH [1-hexyne] on each surface", "what_changes": "the surface"}, {"series": "Selective deposition: each precursor on a layer of BuCCH [1-hexyne] on bare Mo(110)", "what_changes": "the precursor"}, {"series": "Selective deposition: MoCl₅ [molybdenum pentachloride] on a layer of each inhibitor on bare Mo(110)", "what_changes": "the inhibitor"}], "method": {"slab": "The slab was cut from the bulk crystal, with 4 atomic layers. The lowest 2 are held at the bulk's places. Its pattern was then repeated in a wider cell. Learned potentials proposed the layer's packing. For this record DFT relaxed all but the 44 held atoms of the slab's 223 (Mo₈₈C₅₄H₈₁), in a periodic cell of 12.96 by 13.34 Å at 117° (1.54 nm²) that is 32.5 Å high. Those atoms and that height are the full layer's.", "dft": "Plane-wave PAW DFT, with a cutoff of 510 eV (around which the plane waves fade out), a 2×2 mesh of k-points shifted from Γ by 0.5 and 0.5 of a step, Gaussian smearing of 0.2 eV and a dipole correction. Each gas is one molecule in a box, at the same cutoff. Structures were converged on r²SCAN+rVV10's own forces, to 0.05 eV/Å, or at worst 0.1, unless a doubt says otherwise, by our optimiser, in which a learned potential only chooses the next point. Each energy is then a single point with a search for lower electronic states, magnetic ones included. The values in optB88-vdW and rev-vdW-DF2 are such single points on r²SCAN+rVV10's structures, and not those methods' own minima or saddles.", "search": "The structures were proposed by the potential PET-MAD (PET-MAD-S 1.6, learned from r²SCAN without spin), with D3(BJ) added. For binding, the whole precursor was dropped on the layer from up to 24 starts, and the lowest were briefly annealed with the layer. A reaction's own start counts as bound too, unless the potential's way in to it has a hump that would hinder it. A lower start behind such a hump is noted, or listed as a reaction if it binds by over 1.8 eV. Each search's energies count from the lowest, in DFT, of a few forms of the layer alone, among them any lower one that it had itself made. These reactions were searched, unless a note says otherwise: the sort that is fastest on the clean face and up to two others, at the roomiest places that the layer leaves, and the likeliest of a few sorts of attack on the inhibitor. For each, the precursor was lowered into the layer from up to 24 starts, held with its bonds half made, and annealed. The lowest structures were climbed to saddles, or scanned along those bonds. Where the top was low, the precursor was also drawn back out by stages, to look for a higher point on its way in. DFT then converged the best path's top and its products, but didn't follow the path between them. A saddle has a negative curvature in DFT along the reacting bonds, and may have soft unstable motions besides. Where none was reached, the top is a structure that springs held, without the springs' energy, which can lie above or below the true saddle. Where the way in has a top too, the values are for the one whose free energy at 500 K is estimated to be higher, and each rate takes whichever is higher by its own method and temperature. A second learned potential also annealed some of the best structures, and its structure is used where DFT found that clearly lower. A lower pose or path, or another reaction altogether, may exist.", "warnings": "The optimiser's points go through the program's interface for dynamics, which can warn of a trajectory's energy whenever the search jumps to an unrelated structure. A real change of electronic state at a given structure shows against its single point, and is then listed as a doubt.", "states": "All of these are r²SCAN+rVV10's, unless a key names another method. An atom's number is its place in the cell, and a bonded neighbour is any atom within about 1.3 times the sum of the covalent radii, which at a saddle can be a mere contact. Energies count from the surface before the step, with any arriving gas far away. Atoms' moments are Hirshfeld's. The dipole is the whole cell's, and is positive where its positive end is on top. The room above a site is the mean distance to the inhibitors' nearest heavy atom from points 1.5, 3 and 4.5 Å above it, each counted up to 6 Å. Positions are those of the precursor and the atoms that hold it, with the vacuum along +z.", "rates": "Rates are by transition-state theory, from each named method's energies on r²SCAN+rVV10's structures, with a value for each temperature. The spread is the range of the methods' logarithms. rev-vdW-DF2 and optB88-vdW are close kin, so their agreement shows little. Gases are ideal, with their translation, rigid rotation, symmetry number and spin. Vibrations from the clean face are r²SCAN+rVV10's harmonic ones for the same sort of state without the inhibitor, so they leave out any entropy that crowding takes. Estimated vibrations come from a rule of ours, which turns a gas's rigid motions into soft vibrations and is fitted to calculated ones, so their prefactors are only typical ones. On 919 calculated states, most of them outside that fit, it misses the free energy's thermal part by 12% on average (about 13-fold in a rate at 280 °C), and by far more with bulky ligands, so it's shifted to match a like calculated state where there is one. Every site is taken to cover 0.2 nm², to match the calculated one, to ignore its neighbours and to trap each molecule that strikes it while it's empty. Desorption follows from that by detailed balance. “At once” marks a constant over kT/h, about 10¹³ s⁻¹, where this theory fails and no spread is given. A reaction's rate is how fast an unreacted site is converted for good, if that were its only reaction. A product can fall back until its by-product leaves, or until a further step uses it up, which is assumed to take a second. Only the time that a site spends unreacted is counted, unless a reaction's note says otherwise, so a rate can exceed that step's. The rate includes the wait for a molecule, so it can't exceed the collisions, and methods that all reach that limit may still differ on the barrier. Tunnelling, other conformers and a weakly bound molecule's free gliding are left out, so the spread isn't the whole error. These are single steps on an ideal face, and not rates of growth. An unbonded top on the way in has a loose molecule's estimate, plus 0.14 eV at 500 K, which is the mean excess of six such tops' own vibrations on oxides."}, "known_errors": ["This method's transition states missed our check against measurements: r²SCAN+rVV10 put 18 of 19, mostly of small molecules on silicon and metals, lower against the gas than experiments do, and was off by 0.38 eV on average (76% of their mean size, or 3.7 decades in a rate at 250 °C), and rev-vdW-DF2 by 0.30 eV (59%). A second check judged r²SCAN+rVV10's mean errors by pass marks that we fixed beforehand. Its measurements are mostly of small molecules, and its desorptions mostly of weakly bound ones, near 200 K. The 55 free-energy barriers to desorption from metals were 22% off, mostly too high, which passes, but is no better than guessing one value for all (rev-vdW-DF2 was 30% off, mostly too low, and misses). Without Au and Ag r²SCAN+rVV10's error is 32%, which would miss. The 31 on bare oxides and graphite were 18% off, which passes (rev-vdW-DF2 was 29% off, and misses). The 20 prefactors of desorption were 1.5 decades off, mostly too high, which only just passes, but is no better than guessing one value for all. The 16 free-energy barriers to a first reaction on metals were 26% off, mostly too low, which misses (rev-vdW-DF2 was 26% off, mostly too low, and misses). The 14 free-energy barriers to a layer's decomposition on metals were 51% off, mostly too high, which misses, and is no better than guessing one value for all (rev-vdW-DF2 was 50% off, and misses). The worst was four times too high, in a perfect layer that left its fragments no free site, and 3 more layers gave no value. The 10 chances that a precursor reacts at a collision were 4.2 decades off, too high in 8, which misses, and is no better than guessing one value for all (rev-vdW-DF2 was 4.0 decades off, too high in 8, and misses). About half of those references are our estimates from the dose that saturates a face, whereas the calculation is for its best site. The 12 chances that H₂ or CH₄ reacts at a collision with a metal were 1.6 decades off, too high in 12, which passes (rev-vdW-DF2 was 1.0 decades off, too high in 10, and passes). The 43 full layers' densities were 27% off, which misses. On metals the outcome was right for 42 of 43 molecules that react on heating, and 18 of 27 that leave whole, which misses. Another 5 of its slowest cases hadn't ended. No rate was checked for a precursor of Mo, Ru or Hf, on a native oxide, or for any precursor on a layer.", "The layer is one packing in a small periodic cell, on an ideal slab, and a missing molecule repeats in every cell. A real layer has a range of gaps, and boundaries and dirt, and can spread aside to make room. A co-reactant can also change it, as by hydrolysing a silane's remaining ligands. So these numbers don't say whether a real film grows. No barrier in a layer has been checked against a measurement.", "Forty cases on layers were searched again, from another seed and with twice the effort. In r²SCAN+rVV10, 76 bound states moved by 0.06 eV on average (5% of the binding), and three were lower by 0.2 to 0.9 eV. 126 reactions' tops moved by 0.15 eV (13% of their mean distance from the gas's level): 12 were lower by 0.2 to 1.3 eV, and 14 higher by 0.2 to 1.0. So the fastest rate at 250 °C moved over a hundredfold on 17 of 75 faces. Both searches share their potentials and their rules for sites, and can miss the same path.", "Outside the rates, energies are electronic ones, extrapolated to no smearing, with no zero-point, thermal or entropy terms and no spin–orbit coupling. They hold for this slab and coverage, and the slab's size wasn't varied for this case.", "These are calculated steps on ideal slabs, and no forecast of whether or where a film grows, even where the methods agree. A rule that we built on such steps called 22 of 50 published cases of selective deposition rightly (44%), where always saying “no selectivity” gets 25."], "on_the_full_layer": {"the_layer_alone": {"room_above_the_roomiest_site_Å": 2.0, "work_function_eV": 3.48, "dipole_e_Å": 1.15}, "binding": {"doubts": ["Some of these results are doubtful; see the notes after them."], "value": {"quantity": "adsorption energy of the whole precursor, which is negative where it binds", "eV": {"r²SCAN+rVV10": -1.12, "optB88-vdW": -1.15, "rev-vdW-DF2": -0.92}, "agreement": "The slab's 3 methods with dispersion agree on the sign, and span 0.23 eV, or 21% of r²SCAN+rVV10's value."}, "held_by": "the charge that it has traded with the surface, with no bond or hydrogen bond, going by distances", "shortest_distances_Å": {"its Mo to an inhibitor's H": 3.18}, "height_of_its_Mo_above_the_undisturbed_layer's_highest_heavy_atom_Å": 2.8, "bader_charge_of_the_bound_molecule_e": -0.51, "notes_on_the_results": {"doubts": ["The bound precursor is partly or wholly an ion, with no bond to the face or the layer. Such ions repel, so this binding holds only for about one to a cell, and doesn't show that they would fill the sites. No hybrid checked that transfer of charge, which semilocal functionals tend to overstate."]}}, "reactions": [{"sort": "scission of its Mo–Cl bond", "equation": "MoCl₅ → MoCl₄* + Cl*"}], "not_searched": ["No attack on the inhibitor was searched, since none of the usual sorts suits it and this precursor."], "rates": {"celsius": [250, 400, 550], "gas_pressure_Pa": 10, "log10_collisions_with_a_site_per_second": [4.1, 4.1, 4.0], "the_whole_molecule": {"vibrations": "estimated", "entropy_of_adsorption_J_per_mol_K_at_400_C_and_1_bar": -172, "desorption": {"log10_prefactor_per_second_at_400_C": 16.8, "arrhenius_activation_energy_eV_at_400_C": {"r²SCAN+rVV10": 0.98, "rev-vdW-DF2": 0.77, "optB88-vdW": 1.0}, "log10_rate_constant_per_second": {"r²SCAN+rVV10": [7.4, 9.5, 10.9], "rev-vdW-DF2": [9.4, 11.1, 12.1], "optB88-vdW": [7.1, 9.3, 10.7], "spread": [2.3, 1.8, 1.4]}}, "log10_share_of_sites_taken_if_it_did_not_react": {"r²SCAN+rVV10": [-3.3, -5.5, -6.8], "rev-vdW-DF2": [-5.3, -7.0, -8.1], "optB88-vdW": [-3.0, -5.2, -6.6], "spread": [2.3, 1.8, 1.5]}}, "reactions": [{"equation": "MoCl₅ → MoCl₄* + Cl*"}]}}, "on_the_layer_with_one_molecule_missing": {"the_layer_alone": {"room_above_the_roomiest_site_Å": 2.7, "work_function_eV": 3.55, "dipole_e_Å": 1.09}, "binding": {"doubts": ["Some of these results are doubtful; see the notes after them."], "value": {"quantity": "adsorption energy of the whole precursor, which is negative where it binds", "eV": {"r²SCAN+rVV10": -1.4, "optB88-vdW": -1.35, "rev-vdW-DF2": -1.06}, "agreement": "The slab's 3 methods with dispersion agree on the sign, and span 0.34 eV, or 24% of r²SCAN+rVV10's value."}, "held_by": "the charge that it has traded with the surface, with no bond or hydrogen bond, going by distances", "shortest_distances_Å": {"its Cl to an inhibitor's H": 2.61}, "height_of_its_Mo_above_the_undisturbed_layer's_highest_heavy_atom_Å": 1.0, "bader_charge_of_the_bound_molecule_e": -0.67, "notes_on_the_results": {"doubts": ["The whole precursor binds more strongly once it has entered between the inhibitors, which is listed as a reaction.", "The bound precursor is partly or wholly an ion, with no bond to the face or the layer. Such ions repel, so this binding holds only for about one to a cell, and doesn't show that they would fill the sites. No hybrid checked that transfer of charge, which semilocal functionals tend to overstate."]}}, "reactions": [{"sort": "scission of its Mo–Cl bond", "equation": "MoCl₅ → MoCl₄* + Cl*, where the product has changes beyond this equation (1 more Cl parted from the Mo)"}, {"sort": "the whole precursor's entry between the inhibitors, to bind there", "equation": "MoCl₅ → MoCl₅*, between the inhibitors"}], "not_searched": ["No attack on the inhibitor was searched, since none of the usual sorts suits it and this precursor."], "note_on_the_rates": "They have each molecule wait as the bound ion, whose coverage isn't known. For the gas meeting an empty site, which is an upper limit, the fastest has a log10 rate of 3.0 per site per second at 250 °C in r²SCAN+rVV10.", "rates": {"celsius": [250, 400, 550], "gas_pressure_Pa": 10, "log10_collisions_with_a_site_per_second": [4.1, 4.1, 4.0], "the_whole_molecule": {"vibrations": "estimated", "entropy_of_adsorption_J_per_mol_K_at_400_C_and_1_bar": -172, "desorption": {"log10_prefactor_per_second_at_400_C": 16.8, "arrhenius_activation_energy_eV_at_400_C": {"r²SCAN+rVV10": 1.26, "rev-vdW-DF2": 0.91, "optB88-vdW": 1.2}, "log10_rate_constant_per_second": {"r²SCAN+rVV10": [4.7, 7.4, 9.1], "rev-vdW-DF2": [8.0, 10.0, 11.2], "optB88-vdW": [5.2, 7.8, 9.5], "spread": [3.3, 2.6, 2.1]}}, "log10_share_of_sites_taken_if_it_did_not_react": {"r²SCAN+rVV10": [-0.7, -3.3, -5.1], "rev-vdW-DF2": [-3.9, -5.9, -7.2], "optB88-vdW": [-1.1, -3.7, -5.4], "spread": [3.2, 2.6, 2.1]}}, "reactions": [{"equation": "MoCl₅ → MoCl₄* + Cl*, where the product has changes beyond this equation (1 more Cl parted from the Mo)"}, {"equation": "MoCl₅ → MoCl₅*, between the inhibitors"}]}}, "run_times": ["annealing of the layer with the learned potential PET-MAD and D3(BJ), 2 runs (208 to 223 atoms): 411 to 679 s each on 16 vCPUs (AMD EPYC, Intel Xeon).", "search for the precursor's poses on the layer with the learned potential PET-MAD and D3(BJ), 2 runs (214 to 229 atoms): 770 to 926 s each on 16 vCPUs (AMD EPYC).", "search for the precursor's reaction in the layer with the learned potential PET-MAD and D3(BJ), 2 runs (214 to 229 atoms): 5,757 to 6,528 s each on 16 vCPUs (AMD EPYC).", "r²SCAN+rVV10 relaxation of a molecule in the DFT code, with the learned potential PET-MAD choosing the steps (6 atoms): 102 s on 8 vCPUs (AMD EPYC).", "r²SCAN+rVV10 single point of a molecule in the DFT code, with a search for lower electronic states (6 atoms): 49 s on 8 vCPUs (AMD EPYC).", "r²SCAN+rVV10 relaxation, with the learned potential PET-MAD choosing the steps, 6 runs (214 to 229 atoms): 470 to 2,466 s each on 32 vCPUs (AMD EPYC, Intel Xeon).", "anneals by molecular dynamics, and relaxations with a learned potential, and not DFT, 3 runs (214 to 229 atoms): 85 to 195 s each on one shared H100.", "r²SCAN+rVV10 single point, with a search for lower electronic states, 7 runs (214 to 229 atoms): 370 to 1,721 s each on 32 vCPUs (AMD EPYC, Intel Xeon).", "r²SCAN+rVV10 relaxation, with the learned potential PET-MAD choosing the steps, 4 runs (208 to 223 atoms): 71 to 944 s each on 16 vCPUs (AMD EPYC, Intel Xeon).", "r²SCAN+rVV10 single point, with a search for lower electronic states, 2 runs (208 to 223 atoms): 1,481 to 3,143 s each on 16 vCPUs (AMD EPYC, Intel Xeon).", "r²SCAN+rVV10 held relaxation, with the learned potential PET-MAD choosing the steps, 2 runs (214 to 229 atoms): 827 to 1,095 s each on 32 vCPUs (AMD EPYC, Intel Xeon).", "rev-vdW-DF2 single point, with a search for lower electronic states, 3 runs (208 to 223 atoms): 749 to 3,048 s each on 16 vCPUs (AMD EPYC, Intel Xeon).", "optB88-vdW single point, with a search for lower electronic states, 3 runs (208 to 223 atoms): 592 to 3,251 s each on 16 vCPUs (AMD EPYC, Intel Xeon).", "rev-vdW-DF2 single point of a molecule in the DFT code, with a search for lower electronic states (6 atoms): 35 s on 8 vCPUs (AMD EPYC).", "optB88-vdW single point of a molecule in the DFT code, with a search for lower electronic states (6 atoms): 52 s on 8 vCPUs (AMD EPYC).", "rev-vdW-DF2 single point, with a search for lower electronic states, 6 runs (214 to 229 atoms): 267 to 902 s each on 32 vCPUs (AMD EPYC, Intel Xeon).", "optB88-vdW single point, with a search for lower electronic states, 6 runs (214 to 229 atoms): 252 to 383 s each on 32 vCPUs (AMD EPYC).", "r²SCAN+rVV10 search for a saddle in the DFT code, with the learned potential PET-MAD choosing the steps (214 atoms): 6,485 s on 32 vCPUs (Intel Xeon)."]}